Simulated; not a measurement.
{"formula": "Sr2ZnRuO5", "space_group": "Cmc2_1", "property": "effective masses", "method": {"name": "r²SCAN without spin–orbit coupling or phonons, as the bare bands' conductivity masses, averaged over each edge's carriers at 300 K", "program": "The DFT code and BoltzTraP2 26.3.1"}, "notes": ["A carrier's mass is the harmonic mean over directions.", "The distance to the next band is the least at one k-point, among the states within 0.1 eV of the edge.", "The masses are averaged over magnetic domains.", "The moments are held in their order, which a real crystal may have lost at 300 K. Another order, even of nearly the same energy, can halve or double a heavy mass.", "Values are capped at 50 mₑ. A heavier mass is only rough, and the interpolation's noise can make it far too light.", "The remaining notes are on the crystal's structure and ground state.", "r²SCAN can choose the wrong magnetic order, or give one to a crystal that really has none."], "caution": "Some of these results are doubtful; see the notes after them.", "values": {"electron_mass_mₑ": 17, "electron_masses_by_direction_mₑ": {"along a": 8.9, "along b": 26, "along c": 41}, "electron_density_of_states_mass_mₑ": 23, "effective_density_of_conduction_states_at_300_K_per_cm3": 2.8e+21, "distance_to_the_next_conduction_band_of_its_spin_eV": 0.0, "hole_mass_mₑ": 2.8, "hole_masses_by_direction_mₑ": {"along a": 0.97, "along c": 21, "along b": "over 50"}, "hole_density_of_states_mass_mₑ": 7.7, "effective_density_of_valence_states_at_300_K_per_cm3": 5.4e+20, "distance_to_the_next_valence_band_of_its_spin_eV": 0.0}, "structure": {"cell": {"a": 3.313, "b": 14.078, "c": 10.117}, "sites": [["Sr", "4a", 0, 0.1112, 0], ["Sr", "4a", 0, 0.1312, 0.3967], ["Zn", "4a", 0, 0.4577, 0.2346], ["Ru", "4a", 0, 0.2152, 0.6797], ["O", "4a", 0, 0.071, 0.6488], ["O", "4a", 0, 0.2823, 0.0563], ["O", "4a", 0, 0.3016, 0.3046], ["O", "4a", 0, 0.3507, 0.6919], ["O", "4a", 0, 0.4991, 0.91]], "relaxed_in": "r²SCAN", "starting_structure": "a calculated one from the Alexandria database"}, "ground_state": {"method": "r²SCAN", "program": "dft", "energy_above_hull_meV_per_atom": 63, "magnetic_order": "antiferromagnetic"}, "notes_on_the_results": {"notes": ["Two bands of one spin meet at the conduction bottom, to within 5 meV.", "Holes: 0.97 mₑ along a, 21.2 along c and 970 along b, with a harmonic mean of 2.78. Their density-of-states mass, with all bands and valleys, is 7.74 mₑ. At the edge's own wavevector, the next band of its spin lies 0.04 eV lower. Among the states within 0.1 eV of the edge, that vertical distance falls to zero.", "The gap of these bands, 1.04 eV, is well under HSE06's, 2.52, so their edges may be other states than the real ones, or have other shapes.", "The magnetic cell is twice as large as the crystal's primitive cell. That folds the bands, so the next band can be the same one, brought from another wavevector.", "The remaining notes are on the crystal's structure and ground state.", "Without a U, the gap in r²SCAN of a compound with moments on an open d shell can be several times too narrow.", "The ground state leaves out spin–orbit coupling, which is strong on Ru, and can change or remove the moments, and with them the order and any gap."], "on_the_method": {"known_error": "We have no test on magnets or on bands as narrow as its electrons', whose masses depend strongly on the functional, and whose real carriers often hop as small polarons."}}, "run_times": {"this_property": ["r²SCAN single point with band energies, 6 runs (36 atoms, 96 k-points, spin-polarised): from 67 s (bands at 2 k-points) to 7.3 min (bands at 320 k-points) on 16 vCPUs (AMD EPYC), summing to 23 min.", "BoltzTraP2, band interpolation and Boltzmann transport (36 atoms, 12 bands, 517 irreducible k-points): 6 s on 4 vCPUs (AMD EPYC).", "Together these used 6.1 vCPU-hours."]}}